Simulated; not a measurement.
{"formula": "CrZrF6", "space_group": "I4/mmm", "property": "relaxed structure and formation energy", "method": {"name": "r²SCAN+U (U = 1 eV on Cr)", "program": "dft", "known_error": "On oxides and halides with a U in our tests, it missed measured formation enthalpies by 0.03 eV per atom and volumes by 1% on average."}, "notes": ["A learned potential took the relaxation's first steps, and DFT finished it. No distortion of lower symmetry was looked for, except any that an order of spins or orbitals brings, so the crystal may be unstable against one.", "The hull is built from a list of measured and predicted phases of these elements, in the same method. Most of those were relaxed by a learned potential and then loosely by DFT, which in a few left the potential's cell as it was.", "The energies of the metals with a U, and of O₂, F₂ and Cl₂, each have a shift that is fitted to measured formation enthalpies.", "In our tests on fluorides of Cr and Co, the method favoured the metal's higher valence by about 0.2 eV per metal atom, which bears on the energy above the hull.", "A label such as F1 counts that element's sites, in the structure's order.", "The formation energy is relative to Cr's fitted energy, ω-Zr (not its usual form) and F₂'s fitted energy.", "Our list of phases has no other structure of this formula, so none was compared.", "The relaxed crystal is itself among the listed phases, one from the Materials Project.", "Its gap is called direct or indirect in the zone of the magnetic cell, which is twice as large as the crystal's primitive cell and folds its bands.", "In our tests on five chlorides and bromides, the gap in r²SCAN with a U was up to 1.5 eV too narrow. We have tested no fluoride, whose gap may be several eV too narrow.", "r²SCAN+U can choose the wrong magnetic order, or give one to a crystal that really has none.", "With a U, an order of the d orbitals can distort a crystal far more than it really does."], "caution": "Some of these results are doubtful; see the notes after them.", "structure": {"cell": {"a": 5.701, "c": 8.592}, "sites": [["Cr", "2a", 0, 0, 0], ["Zr", "2b", 0, 0, 0.5], ["F", "4e", 0, 0, 0.2689], ["F", "8h", 0.2484, 0.2484, 0]], "relaxed_in": "r²SCAN+U (U = 1 eV on Cr)", "before_relaxation": {"source": "a calculated one from the Materials Project", "space_group": "Fm-3m", "cell": {"a": 8.318}, "sites": [["Cr", "4a", 0, 0, 0], ["Zr", "4b", 0.5, 0.5, 0.5], ["F", "24e", 0.2543, 0, 0]]}}, "values": {"formation_energy_eV_per_atom": -3.516, "energy_above_hull_meV_per_atom": 37, "band_gap_eV": 2.0, "gap_is_direct": true, "least_direct_gap_eV": 2.0, "density_g_per_cm3": 3.06, "volume_Å3_per_atom": 17.45, "magnetic_order": "antiferromagnetic", "kind_of_order_is_decided_in_this_method": true, "net_moment_μB_per_formula_unit": 0.0, "dimensions_of_bonding": 3, "is_polar": false, "nearest_neighbours_Å": {"Zr–F": 1.99, "Cr–F": 2.0}, "neighbours": {"Cr": "6 F (4 at 2.00 and 2 at 2.31 Å) [CrF₆ octahedron, uneven bonds]", "Zr": "6 F (2 at 1.99 and 4 at 2.03 Å) [ZrF₆ octahedron]", "F1": "1 Zr at 1.99 Å and 1 Cr at 2.31 Å (Zr–F–Cr 180°)", "F2": "1 Cr at 2.00 Å and 1 Zr at 2.03 Å (Cr–F–Zr 180°)"}, "lowest_mixture_of_other_formulas": [{"formula": "ZrF4", "space_group": "P2_1/c", "share_of_atoms": 0.625, "formation_energy_eV_per_atom": -4.062, "structure_is_from": "the Materials Project"}, {"formula": "CrF3", "space_group": "R-3c", "share_of_atoms": 0.333, "formation_energy_eV_per_atom": -3.044, "structure_is_from": "the Materials Project"}, {"formula": "Cr", "share_of_atoms": 0.042}], "energy_above_that_mixture_meV_per_atom": 37}, "notes_on_the_results": {"notes": ["The lowest orders that were compared lie within 1 meV per magnetic atom of each other, so in this method the crystal would order only below about 10 K, if at all, unless other pairs of spins couple more strongly.", "The crystal's relaxation began in space group Fm-3m with 8 atoms in the primitive cell, and didn't keep that symmetry.", "The lowest calculated mixture of competing phases rests on the fitted energy of Cr, with which that metal's compounds are usually off by 0.1 eV for each of its atoms, and seldom by over 0.3. Alloys and other metal-rich compounds of Cr are left out in r²SCAN+U, and one of them might lower the mixture.", "Occupations of the d shells' natural orbitals, out of 1 for each spin, with U = 1 eV on Cr: Cr, majority 0.98 × 2, 0.97, 0.96, 0.15 and minority 0.12, 0.07, 0.04, 0.03 × 2.", "The electrons with a U may settle in several states, and this is the lowest that a search found in this cell. The orbitals with a U have less symmetry than the starting structure, and the atoms were free to follow."]}, "run_times": {"relaxation_and_ground_state": ["r²SCAN+U single point, 17 runs (spin-polarised): from 4 s (8 atoms, 4×4×4 k-mesh) to 14 s (8 atoms, 7×7×7 k-mesh) on 4 vCPUs (AMD EPYC), summing to 1.9 min.", "r²SCAN+U single point (16 atoms, 256 k-points, spin-polarised): 44 s on 16 vCPUs (Intel Xeon).", "r²SCAN+U search for the lowest filling of the orbitals, 3 runs (spin-polarised, light settings): from 4 s (16 atoms, 15 k-points) to 17 s (8 atoms, 16 k-points) on 4 vCPUs (AMD EPYC), summing to 29 s.", "r²SCAN+U relaxation, 2 runs (8 atoms, spin-polarised): 29 s (75 k-points, 10 steps) and 34 s (5×5×5 k-mesh, 7 steps) on 4 vCPUs (AMD EPYC).", "r²SCAN+U single point with band energies, 2 runs (16 atoms, 256 k-points, spin-polarised): 24 s (bands at 80 k-points) and 24 s (bands at 18 k-points) on 16 vCPUs (AMD EPYC).", "Together these used 38 vCPU-minutes."]}}